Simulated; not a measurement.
{"formula": "FrInTe", "space_group": "Cmcm", "property": "band gap", "method": {"name": "HSE06, without phonons or spin–orbit coupling, but for the values that name the coupling", "program": "dft", "known_error": "In our tests HSE06 closed several narrow gaps, of up to 0.3 eV, and an optical one of 0.75 eV. A zero can also be false where the real crystal has a lower symmetry."}, "notes": ["The calculation keeps the crystal's symmetry, so it could miss a gap that needs orbitals or charges to order, or atoms to pair.", "The remaining notes are on the crystal's structure and ground state.", "Nearly all the compounds of Fr from which the hull is built are copies of like elements' compounds, so a missing competing phase is likelier than usual."], "caution": "The crystal's structure or ground state is in some doubt; see the notes after the results.", "values": {"band_gap_eV": 0.0, "band_gap_with_spin_orbit_eV": 0.0}, "structure": {"cell": {"a": 4.568, "b": 20.07, "c": 5.581}, "sites": [["Fr", "4c", 0, 0.1797, 0.25], ["In", "4c", 0, 0.9754, 0.25], ["Te", "4c", 0, 0.3805, 0.25]], "relaxed_in": "r²SCAN+rVV10", "starting_structure": "a guess, made by putting other elements into another crystal's structure, with its cell estimated from like compounds, by learned potentials and a fit to DFT's volumes"}, "ground_state": {"method": "r²SCAN+rVV10", "program": "dft", "energy_above_hull_meV_per_atom": 47, "band_gap_eV": 0.0, "band_gap_with_spin_orbit_eV": 0.0, "magnetic_order": "none"}, "notes_on_the_results": {"notes": ["The bands touch, cross or nearly do, so any gap is under 0.05 eV.", "The band edges aren't followed once the gap has closed, so how far the bands overlap or have crossed is unknown.", "When HSE06 is made self-consistent with spin–orbit coupling, any gap is still under 0.05 eV.", "The remaining notes are on the crystal's structure and ground state.", "The ground state's bands, in r²SCAN+rVV10, touch or overlap only slightly, and that functional can close a real gap."]}, "run_times": {"this_property": ["HSE06 single point with band energies, 2 runs (6 atoms, 72 k-points): 31 s (bands at 5 k-points) and 63 s (bands at 4 k-points) on 16 vCPUs (Intel Xeon).", "HSE06+SOC single point with band energies (6 atoms, 72 k-points, bands at 3 k-points): 3.1 h on 32 vCPUs (Intel Xeon).", "Together these used 100 vCPU-hours."]}}